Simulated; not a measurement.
{"material": "amorphous Hf₀.₇Mg₀.₃O₁.₄₆N₀.₁₆ on GaN", "family": "amorphous insulators on GaN and silicon carbide", "design": {"channel": "GaN", "host": "Hf", "guest": "Mg", "share": 0.3, "nitrogen": 0.1}, "what": "one periodic stack of amorphous Hf₀.₇Mg₀.₃O₁.₄₆N₀.₁₆ and GaN(0001), with two interfaces", "formula": "Ga120Hf30Mg13H18N128O70", "method": "Quenched from the melt with the learned potential PET-MAD, and partly relaxed in r²SCAN with the channel's inner planes held. The barriers use this stack's line-up, HSE06 edges for the channel, and dielectric-dependent PBE0 edges for the vibrating glass. The channel is two mirrored halves, whose backs are capped with hydrogen and face each other across a gap.", "check_against_measurements": {"summary": "Barriers for holes were compared with 18 photoemission values from three groups, mostly of simple oxides on GaN. A change of insulator within one group's values was 0.63 eV off, against 1.03 eV for predicting no change, but among the metal oxides alone it was hardly better than predicting no change. Barriers for electrons failed the same check (1.6 eV off, no better than no change), and oxynitrides, the interface's own dipole and the other properties are unchecked.", "properties": {"barrier for holes": {"bar": "missed, with an error in a change of 0.63 eV, where 0.5 was allowed and predicting no change gives 1.03", "least_change_taken_as_resolved": "0.65 eV"}}, "failed": {"barrier for electrons": "an error in a change of 1.63 eV, against a bar of 0.50 and 1.60 for predicting no change"}}, "known_limit": "Against 12 measured cases on GaN and SiC, ten of this method's conduction edges were within about 0.8 eV, as often high as low. MgO's was about 3 eV too low, and that of an oxide of Al and Ti 1.5 eV too high. So a change in the barrier for electrons between insulators was no better than predicting none.", "caveats": ["By our own rule, a cell is partly crystallised if its cations' strongest Bragg peak is over half a perfect crystal's. Glassy ones have 0.15 to 0.4 of it, and some lie between.", "The hybrid's gaps of these glasses can miss those of real films by about 2 eV either way. Silica's is 9.9 eV against a measured 8.9 (Afanas'ev and Stesmans, 2000), and MgO's barriers on GaN are 2.3 eV for holes and 0.1 for electrons, against a measured 1.2 and 2.8 (Supardan and colleagues, 2019)."], "against_photoemission": "This very pair wasn't compared. In the check's HfO₂ on GaN, the barrier for holes is 0.31 eV above the median of 2 series of measurements (whose values span 1.3 eV). Nitrogen moves the valence edge, and this design may miss by another amount.", "quench_ps": 14.1, "partly_crystallised": false, "strongest_bragg_peak_of_the_cations": 0.378, "barriers_ev": {"electrons": 1.399, "holes": 0.913}, "r2scan_gap_at_one_k_point_ev": 2.309, "largest_force_left_ev_angstrom": 0.104, "structure_from_learned_potential": {"lattice_angstrom": [[9.567, 5.524, 0.0], [-9.567, 5.524, 0.0], [0.0, 0.0, 44.318]], "sites_fractional": [["Ga", 0.0003, 0.4955, 0.6329], ["Ga", 0.1671, 0.8298, 0.633], ["Ga", 0.002, 0.0001, 0.6302], ["Ga", 0.1652, 0.3342, 0.6349], ["Ga", 0.3333, 0.6645, 0.6327], ["Ga", 0.3349, 0.1682, 0.6312], ["Ga", 0.4991, 0.5005, 0.6337], ["Ga", 0.6676, 0.8311, 0.6316], ["Ga", 0.4989, 0.997, 0.6333], ["Ga", 0.6665, 0.3279, 0.6343], ["Ga", 0.8332, 0.6629, 0.632], ["Ga", 0.83, 0.1643, 0.6351], ["N", 0.166, 0.6639, 0.6186], ["N", 0.3326, 0.9984, 0.6187], ["N", 0.1684, 0.1703, 0.6184], ["N", 0.3322, 0.4976, 0.6187], ["N", 0.5006, 0.8315, 0.6187], ["N", 0.5033, 0.3349, 0.6189], ["N", 0.6669, 0.6642, 0.6181], ["N", 0.8333, 0.0002, 0.6184], ["N", 0.6652, 0.1629, 0.6189], ["N", 0.832, 0.4947, 0.619], ["N", 0.0008, 0.8306, 0.6183], ["N", 0.9972, 0.328, 0.619], ["Ga", 0.1665, 0.6661, 0.5745], ["Ga", 0.3334, 0.9996, 0.5745], ["Ga", 0.1673, 0.1684, 0.5743], ["Ga", 0.333, 0.4993, 0.5748], ["Ga", 0.4999, 0.8331, 0.5745], ["Ga", 0.5012, 0.3342, 0.5747], ["Ga", 0.6665, 0.666, 0.5742], ["Ga", 0.833, 0.0007, 0.5744], ["Ga", 0.6669, 0.1664, 0.5748], ["Ga", 0.8329, 0.4987, 0.5748], ["Ga", 0.0003, 0.8326, 0.5742], ["Ga", 0.9997, 0.3322, 0.575], ["N", 0.0, 0.5, 0.56], ["N", 0.1667, 0.8333, 0.56], ["N", 0.0, 0.0, 0.56], ["N", 0.1667, 0.3333, 0.56], ["N", 0.3333, 0.6667, 0.56], ["N", 0.3333, 0.1667, 0.56], ["N", 0.5, 0.5, 0.56], ["N", 0.6667, 0.8333, 0.56], ["N", 0.5, 0.0, 0.56], ["N", 0.6667, 0.3333, 0.56], ["N", 0.8333, 0.6667, 0.56], ["N", 0.8333, 0.1667, 0.56], ["Ga", 0.0, 0.5, 0.5159], ["Ga", 0.1667, 0.8333, 0.5159], ["Ga", 0.0, 0.0, 0.5159], ["Ga", 0.1667, 0.3333, 0.5159], ["Ga", 0.3333, 0.6667, 0.5159], ["Ga", 0.3333, 0.1667, 0.5159], ["Ga", 0.5, 0.5, 0.5159], ["Ga", 0.6667, 0.8333, 0.5159], ["Ga", 0.5, 0.0, 0.5159], ["Ga", 0.6667, 0.3333, 0.5159], ["Ga", 0.8333, 0.6667, 0.5159], ["Ga", 0.8333, 0.1667, 0.5159], ["N", 0.1667, 0.6667, 0.5014], ["N", 0.3333, 1.0, 0.5014], ["N", 0.1667, 0.1667, 0.5014], ["N", 0.3333, 0.5, 0.5014], ["N", 0.5, 0.8333, 0.5014], ["N", 0.5, 0.3333, 0.5014], ["N", 0.6667, 0.6667, 0.5014], ["N", 0.8333, 1.0, 0.5014], ["N", 0.6667, 0.1667, 0.5014], ["N", 0.8333, 0.5, 0.5014], ["N", 0.0, 0.8333, 0.5014], ["N", 1.0, 0.3333, 0.5014], ["Ga", 0.1667, 0.6667, 0.4573], ["Ga", 0.3333, 1.0, 0.4573], ["Ga", 0.1667, 0.1667, 0.4573], ["Ga", 0.3333, 0.5, 0.4573], ["Ga", 0.5, 0.8333, 0.4573], ["Ga", 0.5, 0.3333, 0.4573], ["Ga", 0.6667, 0.6667, 0.4573], ["Ga", 0.8333, 1.0, 0.4573], ["Ga", 0.6667, 0.1667, 0.4573], ["Ga", 0.8333, 0.5, 0.4573], ["Ga", 0.0, 0.8333, 0.4573], ["Ga", 1.0, 0.3333, 0.4573], ["N", 0.0, 0.5, 0.4428], ["N", 0.1667, 0.8333, 0.4428], ["N", 0.0, 0.0, 0.4428], ["N", 0.1667, 0.3333, 0.4428], ["N", 0.3333, 0.6667, 0.4428], ["N", 0.3333, 0.1667, 0.4428], ["N", 0.5, 0.5, 0.4428], ["N", 0.6667, 0.8333, 0.4428], ["N", 0.5, 0.0, 0.4428], ["N", 0.6667, 0.3333, 0.4428], ["N", 0.8333, 0.6667, 0.4428], ["N", 0.8333, 0.1667, 0.4428], ["Ga", 0.0, 0.5, 0.3987], ["Ga", 0.1667, 0.8333, 0.3987], ["Ga", 0.0, 0.0, 0.3987], ["Ga", 0.1667, 0.3333, 0.3987], ["Ga", 0.3333, 0.6667, 0.3987], ["Ga", 0.3333, 0.1667, 0.3987], ["Ga", 0.5, 0.5, 0.3987], ["Ga", 0.6667, 0.8333, 0.3987], ["Ga", 0.5, 0.0, 0.3987], ["Ga", 0.6667, 0.3333, 0.3987], ["Ga", 0.8333, 0.6667, 0.3987], ["Ga", 0.8333, 0.1667, 0.3987], ["N", 0.1667, 0.6667, 0.3842], ["N", 0.3333, 1.0, 0.3842], ["N", 0.1667, 0.1667, 0.3842], ["N", 0.3333, 0.5, 0.3842], ["N", 0.5, 0.8333, 0.3842], ["N", 0.5, 0.3333, 0.3842], ["N", 0.6667, 0.6667, 0.3842], ["N", 0.8333, 1.0, 0.3842], ["N", 0.6667, 0.1667, 0.3842], ["N", 0.8333, 0.5, 0.3842], ["N", 0.0, 0.8333, 0.3842], ["N", 1.0, 0.3333, 0.3842], ["H", 0.3333, 1.0, 0.3612], ["H", 0.1667, 0.1667, 0.3612], ["H", 0.3333, 0.5, 0.3612], ["H", 0.5, 0.8333, 0.3612], ["H", 0.6667, 0.6667, 0.3612], ["H", 0.6667, 0.1667, 0.3612], ["H", 0.8333, 0.5, 0.3612], ["H", 0.0, 0.8333, 0.3612], ["H", 1.0, 0.3333, 0.3612], ["Ga", 0.9992, 0.5005, 0.0005], ["Ga", 0.1666, 0.8386, 0.9999], ["Ga", 0.9987, 0.9982, 0.0032], ["Ga", 0.1718, 0.3403, 0.0014], ["Ga", 0.3357, 0.6725, 0.9993], ["Ga", 0.3335, 0.1695, 0.0017], ["Ga", 0.502, 0.5073, 0.0015], ["Ga", 0.6669, 0.8341, 0.0005], ["Ga", 0.5013, 0.0047, 0.0008], ["Ga", 0.6687, 0.3359, 1.0], ["Ga", 0.8305, 0.6639, 0.9973], ["Ga", 0.8376, 0.1696, 0.0011], ["N", 0.1666, 0.6695, 0.0136], ["N", 0.3336, 0.0022, 0.015], ["N", 0.1663, 0.1693, 0.0149], ["N", 0.3355, 0.5074, 0.0156], ["N", 0.5017, 0.8373, 0.0141], ["N", 0.5016, 0.3376, 0.0141], ["N", 0.6719, 0.6716, 0.015], ["N", 0.8324, 0.001, 0.0153], ["N", 0.6701, 0.1699, 0.0144], ["N", 0.8338, 0.5015, 0.0141], ["N", 0.9965, 0.8288, 0.0144], ["N", 0.0021, 0.3368, 0.015], ["Ga", 0.1669, 0.667, 0.0581], ["Ga", 0.3331, 0.9997, 0.0589], ["Ga", 0.1668, 0.1674, 0.0591], ["Ga", 0.3338, 0.5015, 0.059], ["Ga", 0.5002, 0.8334, 0.0585], ["Ga", 0.5007, 0.3343, 0.0586], ["Ga", 0.6684, 0.6678, 0.0586], ["Ga", 0.8327, 0.9999, 0.0591], ["Ga", 0.6673, 0.1673, 0.0586], ["Ga", 0.8335, 0.5008, 0.0583], ["Ga", 0.999, 0.8312, 0.0585], ["Ga", 0.0003, 0.3341, 0.0589], ["N", 0.0, 0.5, 0.073], ["N", 0.1667, 0.8333, 0.073], ["N", 0.0, 0.0, 0.073], ["N", 0.1667, 0.3333, 0.073], ["N", 0.3333, 0.6667, 0.073], ["N", 0.3333, 0.1667, 0.073], ["N", 0.5, 0.5, 0.073], ["N", 0.6667, 0.8333, 0.073], ["N", 0.5, 0.0, 0.073], ["N", 0.6667, 0.3333, 0.073], ["N", 0.8333, 0.6667, 0.073], ["N", 0.8333, 0.1667, 0.073], ["Ga", 0.0, 0.5, 0.1172], ["Ga", 0.1667, 0.8333, 0.1172], ["Ga", 0.0, 0.0, 0.1172], ["Ga", 0.1667, 0.3333, 0.1172], ["Ga", 0.3333, 0.6667, 0.1172], ["Ga", 0.3333, 0.1667, 0.1172], ["Ga", 0.5, 0.5, 0.1172], ["Ga", 0.6667, 0.8333, 0.1172], ["Ga", 0.5, 0.0, 0.1172], ["Ga", 0.6667, 0.3333, 0.1172], ["Ga", 0.8333, 0.6667, 0.1172], ["Ga", 0.8333, 0.1667, 0.1172], ["N", 0.1667, 0.6667, 0.1316], ["N", 0.3333, 1.0, 0.1316], ["N", 0.1667, 0.1667, 0.1316], ["N", 0.3333, 0.5, 0.1316], ["N", 0.5, 0.8333, 0.1316], ["N", 0.5, 0.3333, 0.1316], ["N", 0.6667, 0.6667, 0.1316], ["N", 0.8333, 1.0, 0.1316], ["N", 0.6667, 0.1667, 0.1316], ["N", 0.8333, 0.5, 0.1316], ["N", 0.0, 0.8333, 0.1316], ["N", 1.0, 0.3333, 0.1316], ["Ga", 0.1667, 0.6667, 0.1758], ["Ga", 0.3333, 1.0, 0.1758], ["Ga", 0.1667, 0.1667, 0.1758], ["Ga", 0.3333, 0.5, 0.1758], ["Ga", 0.5, 0.8333, 0.1758], ["Ga", 0.5, 0.3333, 0.1758], ["Ga", 0.6667, 0.6667, 0.1758], ["Ga", 0.8333, 1.0, 0.1758], ["Ga", 0.6667, 0.1667, 0.1758], ["Ga", 0.8333, 0.5, 0.1758], ["Ga", 0.0, 0.8333, 0.1758], ["Ga", 1.0, 0.3333, 0.1758], ["N", 0.0, 0.5, 0.1903], ["N", 0.1667, 0.8333, 0.1903], ["N", 0.0, 0.0, 0.1903], ["N", 0.1667, 0.3333, 0.1903], ["N", 0.3333, 0.6667, 0.1903], ["N", 0.3333, 0.1667, 0.1903], ["N", 0.5, 0.5, 0.1903], ["N", 0.6667, 0.8333, 0.1903], ["N", 0.5, 0.0, 0.1903], ["N", 0.6667, 0.3333, 0.1903], ["N", 0.8333, 0.6667, 0.1903], ["N", 0.8333, 0.1667, 0.1903], ["Ga", 0.0, 0.5, 0.2344], ["Ga", 0.1667, 0.8333, 0.2344], ["Ga", 0.0, 0.0, 0.2344], ["Ga", 0.1667, 0.3333, 0.2344], ["Ga", 0.3333, 0.6667, 0.2344], ["Ga", 0.3333, 0.1667, 0.2344], ["Ga", 0.5, 0.5, 0.2344], ["Ga", 0.6667, 0.8333, 0.2344], ["Ga", 0.5, 0.0, 0.2344], ["Ga", 0.6667, 0.3333, 0.2344], ["Ga", 0.8333, 0.6667, 0.2344], ["Ga", 0.8333, 0.1667, 0.2344], ["N", 0.1667, 0.6667, 0.2489], ["N", 0.3333, 1.0, 0.2489], ["N", 0.1667, 0.1667, 0.2489], ["N", 0.3333, 0.5, 0.2489], ["N", 0.5, 0.8333, 0.2489], ["N", 0.5, 0.3333, 0.2489], ["N", 0.6667, 0.6667, 0.2489], ["N", 0.8333, 1.0, 0.2489], ["N", 0.6667, 0.1667, 0.2489], ["N", 0.8333, 0.5, 0.2489], ["N", 0.0, 0.8333, 0.2489], ["N", 1.0, 0.3333, 0.2489], ["H", 0.3333, 1.0, 0.2719], ["H", 0.1667, 0.1667, 0.2719], ["H", 0.3333, 0.5, 0.2719], ["H", 0.5, 0.8333, 0.2719], ["H", 0.6667, 0.6667, 0.2719], ["H", 0.6667, 0.1667, 0.2719], ["H", 0.8333, 0.5, 0.2719], ["H", 0.0, 0.8333, 0.2719], ["H", 1.0, 0.3333, 0.2719], ["Mg", 0.3881, 0.6134, 0.8122], ["Hf", 0.5073, 0.8951, 0.9256], ["O", 0.6205, 0.4368, 0.7831], ["O", 0.0996, 0.6153, 0.7935], ["N", 0.5008, 0.5061, 0.6768], ["O", 0.4818, 0.4793, 0.907], ["Mg", 0.6906, 0.6723, 0.8185], ["O", 0.8146, 0.3824, 0.7922], ["O", 0.6407, 0.3302, 0.9003], ["O", 0.5121, 0.7215, 0.9108], ["O", 0.3131, 0.2148, 0.7779], ["N", 0.0483, 0.1537, 0.9135], ["Hf", 0.0194, 0.9269, 0.8171], ["Hf", 0.8187, 0.4709, 0.925], ["Mg", 0.4568, 0.6919, 0.8691], ["N", 0.9777, 0.0069, 0.7792], ["O", 0.3298, 0.1474, 0.9036], ["O", 0.6702, 0.33, 0.958], ["Hf", 0.3201, 0.5203, 0.7028], ["Hf", 0.1787, 0.2787, 0.7601], ["O", 0.9969, 0.2606, 0.7868], ["Hf", 0.9116, 0.5757, 0.8133], ["O", 0.5244, 0.6529, 0.7289], ["Mg", 0.7037, 0.1843, 0.886], ["O", 0.6987, 0.9603, 0.729], ["O", 0.0482, 0.7532, 0.8419], ["Hf", 0.1559, 0.0593, 0.9316], ["Hf", 0.9214, 0.2703, 0.8281], ["Hf", 0.623, 0.1139, 0.7063], ["N", 0.5372, 0.226, 0.7317], ["Mg", 0.3318, 0.8246, 0.6968], ["O", 0.8791, 0.3314, 0.9074], ["Hf", 0.9733, 0.3389, 0.7037], ["O", 0.6574, 0.5044, 0.7272], ["O", 0.824, 0.8409, 0.9056], ["O", 0.3143, 0.4541, 0.7833], ["O", 0.4787, 0.2808, 0.8447], ["O", 0.1839, 0.9275, 0.7902], ["O", 0.3228, 0.697, 0.733], ["Hf", 0.4891, 0.3264, 0.6965], ["O", 0.9957, 0.4999, 0.9574], ["N", 0.5024, 0.052, 0.9012], ["O", 0.6773, 0.8482, 0.9578], ["O", 0.57, 0.6825, 0.7853], ["Hf", 0.3729, 0.0804, 0.7575], ["O", 0.0144, 0.0089, 0.672], ["O", 0.1068, 0.9096, 0.8995], ["O", 0.1631, 0.0745, 0.8435], ["O", 0.5069, 0.5546, 0.9622], ["O", 0.1942, 0.0255, 0.7317], ["Hf", 0.3125, 0.9733, 0.8818], ["Hf", 0.5668, 0.4482, 0.8698], ["O", 0.8768, 0.171, 0.9599], ["Hf", 0.0303, 0.3188, 0.9317], ["O", 0.3344, 0.6685, 0.6744], ["O", 0.1828, 0.507, 0.9117], ["Hf", 0.9323, 0.747, 0.8809], ["Hf", 0.1113, 0.5359, 0.8713], ["Mg", 0.232, 0.7925, 0.8146], ["O", 0.7136, 0.0135, 0.9057], ["O", 0.8622, 0.8307, 0.7224], ["Mg", 0.0897, 0.1776, 0.8671], ["Hf", 0.1241, 0.5953, 0.7503], ["O", 0.459, 0.9612, 0.7359], ["Hf", 0.4997, 0.1888, 0.932], ["O", 0.8313, 0.6507, 0.674], ["Hf", 0.7306, 0.3819, 0.7502], ["N", 0.8186, 0.1549, 0.6787], ["Hf", 0.0171, 0.8686, 0.7517], ["Hf", 0.5023, 0.4978, 0.7622], ["O", 0.9062, 0.098, 0.8459], ["Hf", 0.8575, 0.001, 0.6953], ["Mg", 0.9915, 0.6516, 0.6937], ["O", 0.2817, 0.6468, 0.8469], ["O", 0.3294, 0.1612, 0.9598], ["Mg", 0.7677, 0.9293, 0.867], ["O", 0.1671, 0.8283, 0.6755], ["O", 0.7468, 0.5872, 0.8984], ["O", 0.3351, 0.6997, 0.9572], ["O", 0.6979, 0.8299, 0.6736], ["O", 0.9957, 0.4912, 0.6746], ["O", 0.6383, 0.2923, 0.6766], ["O", 0.1602, 0.8432, 0.9579], ["Hf", 0.647, 0.6544, 0.9295], ["O", 0.0949, 0.3536, 0.8562], ["O", 0.3545, 0.3662, 0.7284], ["Mg", 0.3351, 0.1396, 0.8191], ["O", 0.5831, 0.8712, 0.8499], ["O", 0.5065, 0.0243, 0.9591], ["O", 0.9422, 0.4557, 0.8446], ["O", 0.9936, 0.9803, 0.9616], ["O", 0.1907, 0.3727, 0.9606], ["O", 0.0911, 0.746, 0.7332], ["Mg", 0.3504, 0.5284, 0.9356], ["Hf", 0.6835, 0.6641, 0.698], ["N", 0.1431, 0.4289, 0.7334], ["O", 0.1597, 0.363, 0.6767], ["O", 0.9249, 0.4888, 0.7296], ["O", 0.3337, 0.1728, 0.6735], ["O", 0.3038, 0.8021, 0.9038], ["O", 0.7409, 0.5322, 0.8389], ["O", 0.8473, 0.8206, 0.8451], ["O", 0.4938, 0.1223, 0.7953], ["O", 0.6723, 0.9865, 0.7865], ["O", 0.7907, 0.231, 0.7368], ["Hf", 0.8537, 0.0832, 0.7636], ["O", 0.4904, 0.983, 0.6751], ["Mg", 0.1744, 0.0044, 0.6884], ["Hf", 0.8484, 0.9986, 0.9342], ["Hf", 0.1548, 0.6847, 0.9358], ["O", 0.4068, 0.8044, 0.7941], ["O", 0.7059, 0.1805, 0.8396], ["O", 0.7964, 0.6262, 0.9556], ["Mg", 0.6302, 0.3086, 0.8165], ["Hf", 0.5195, 0.8179, 0.7548], ["O", 0.8995, 0.7276, 0.7887], ["Hf", 0.5492, 0.986, 0.8206], ["N", 0.0051, 0.6215, 0.9014], ["O", 0.3608, 0.9571, 0.84], ["O", 0.9903, 0.1529, 0.7269], ["O", 0.5166, 0.5794, 0.8454]]}, "structure_after_r2scan": {"lattice_angstrom": [[9.567, 5.524, 0.0], [-9.567, 5.524, 0.0], [0.0, 0.0, 44.318]], "sites_fractional": [["Ga", 0.9984, 0.4941, 0.6329], ["Ga", 0.1648, 0.8281, 0.633], ["Ga", 0.9997, 0.9986, 0.6301], ["Ga", 0.1631, 0.3331, 0.6348], ["Ga", 0.3317, 0.6631, 0.6329], ["Ga", 0.3327, 0.1663, 0.6311], ["Ga", 0.4969, 0.4986, 0.6338], ["Ga", 0.6661, 0.8294, 0.6316], ["Ga", 0.4969, 0.9954, 0.6332], ["Ga", 0.6642, 0.3261, 0.6343], ["Ga", 0.8306, 0.661, 0.6321], ["Ga", 0.8277, 0.1628, 0.635], ["N", 0.1646, 0.6626, 0.6185], ["N", 0.3307, 0.9968, 0.6186], ["N", 0.1665, 0.1689, 0.6183], ["N", 0.3302, 0.4966, 0.6186], ["N", 0.4992, 0.83, 0.6187], ["N", 0.5012, 0.333, 0.6188], ["N", 0.665, 0.6628, 0.618], ["N", 0.8314, 0.9986, 0.6183], ["N", 0.6629, 0.1615, 0.6187], ["N", 0.8301, 0.4932, 0.619], ["N", 0.9984, 0.829, 0.6183], ["N", 0.9954, 0.327, 0.6189], ["Ga", 0.1664, 0.666, 0.5746], ["Ga", 0.3332, 0.9994, 0.5745], ["Ga", 0.1671, 0.1684, 0.5744], ["Ga", 0.3328, 0.4992, 0.5749], ["Ga", 0.4998, 0.833, 0.5746], ["Ga", 0.5011, 0.3341, 0.5748], ["Ga", 0.6663, 0.6659, 0.5744], ["Ga", 0.8328, 0.0006, 0.5744], ["Ga", 0.6666, 0.1663, 0.5749], ["Ga", 0.8327, 0.4985, 0.5749], ["Ga", 0.9999, 0.8324, 0.5743], ["Ga", 0.9995, 0.3321, 0.575], ["N", 0.0, 0.5, 0.56], ["N", 0.1667, 0.8333, 0.56], ["N", 0.0, 0.0, 0.56], ["N", 0.1667, 0.3333, 0.56], ["N", 0.3333, 0.6667, 0.56], ["N", 0.3333, 0.1667, 0.56], ["N", 0.5, 0.5, 0.56], ["N", 0.6667, 0.8333, 0.56], ["N", 0.5, 0.0, 0.56], ["N", 0.6667, 0.3333, 0.56], ["N", 0.8333, 0.6667, 0.56], ["N", 0.8333, 0.1667, 0.56], ["Ga", 0.0, 0.5, 0.5159], ["Ga", 0.1667, 0.8333, 0.5159], ["Ga", 0.0, 0.0, 0.5159], ["Ga", 0.1667, 0.3333, 0.5159], ["Ga", 0.3333, 0.6667, 0.5159], ["Ga", 0.3333, 0.1667, 0.5159], ["Ga", 0.5, 0.5, 0.5159], ["Ga", 0.6667, 0.8333, 0.5159], ["Ga", 0.5, 0.0, 0.5159], ["Ga", 0.6667, 0.3333, 0.5159], ["Ga", 0.8333, 0.6667, 0.5159], ["Ga", 0.8333, 0.1667, 0.5159], ["N", 0.1667, 0.6667, 0.5014], ["N", 0.3333, 1.0, 0.5014], ["N", 0.1667, 0.1667, 0.5014], ["N", 0.3333, 0.5, 0.5014], ["N", 0.5, 0.8333, 0.5014], ["N", 0.5, 0.3333, 0.5014], ["N", 0.6667, 0.6667, 0.5014], ["N", 0.8333, 1.0, 0.5014], ["N", 0.6667, 0.1667, 0.5014], ["N", 0.8333, 0.5, 0.5014], ["N", 0.0, 0.8333, 0.5014], ["N", 1.0, 0.3333, 0.5014], ["Ga", 0.1667, 0.6667, 0.4573], ["Ga", 0.3333, 1.0, 0.4573], ["Ga", 0.1667, 0.1667, 0.4573], ["Ga", 0.3333, 0.5, 0.4573], ["Ga", 0.5, 0.8333, 0.4573], ["Ga", 0.5, 0.3333, 0.4573], ["Ga", 0.6667, 0.6667, 0.4573], ["Ga", 0.8333, 1.0, 0.4573], ["Ga", 0.6667, 0.1667, 0.4573], ["Ga", 0.8333, 0.5, 0.4573], ["Ga", 0.0, 0.8333, 0.4573], ["Ga", 1.0, 0.3333, 0.4573], ["N", 0.0, 0.5, 0.4428], ["N", 0.1667, 0.8333, 0.4428], ["N", 0.0, 0.0, 0.4428], ["N", 0.1667, 0.3333, 0.4428], ["N", 0.3333, 0.6667, 0.4428], ["N", 0.3333, 0.1667, 0.4428], ["N", 0.5, 0.5, 0.4428], ["N", 0.6667, 0.8333, 0.4428], ["N", 0.5, 0.0, 0.4428], ["N", 0.6667, 0.3333, 0.4428], ["N", 0.8333, 0.6667, 0.4428], ["N", 0.8333, 0.1667, 0.4428], ["Ga", 0.0, 0.5, 0.3987], ["Ga", 0.1667, 0.8333, 0.3987], ["Ga", 0.0, 0.0, 0.3987], ["Ga", 0.1667, 0.3333, 0.3987], ["Ga", 0.3333, 0.6667, 0.3987], ["Ga", 0.3333, 0.1667, 0.3987], ["Ga", 0.5, 0.5, 0.3987], ["Ga", 0.6667, 0.8333, 0.3987], ["Ga", 0.5, 0.0, 0.3987], ["Ga", 0.6667, 0.3333, 0.3987], ["Ga", 0.8333, 0.6667, 0.3987], ["Ga", 0.8333, 0.1667, 0.3987], ["N", 0.1667, 0.6667, 0.3842], ["N", 0.3333, 1.0, 0.3842], ["N", 0.1667, 0.1667, 0.3842], ["N", 0.3333, 0.5, 0.3842], ["N", 0.5, 0.8333, 0.3842], ["N", 0.5, 0.3333, 0.3842], ["N", 0.6667, 0.6667, 0.3842], ["N", 0.8333, 1.0, 0.3842], ["N", 0.6667, 0.1667, 0.3842], ["N", 0.8333, 0.5, 0.3842], ["N", 0.0, 0.8333, 0.3842], ["N", 1.0, 0.3333, 0.3842], ["H", 0.3333, 1.0, 0.3612], ["H", 0.1667, 0.1667, 0.3612], ["H", 0.3333, 0.5, 0.3612], ["H", 0.5, 0.8333, 0.3612], ["H", 0.6667, 0.6667, 0.3612], ["H", 0.6667, 0.1667, 0.3612], ["H", 0.8333, 0.5, 0.3612], ["H", 0.0, 0.8333, 0.3612], ["H", 1.0, 0.3333, 0.3612], ["Ga", 1.0, 0.5013, 0.0002], ["Ga", 0.1673, 0.8385, 1.0], ["Ga", 1.0, 0.9988, 0.0024], ["Ga", 0.1725, 0.3408, 0.001], ["Ga", 0.3362, 0.6726, 0.9991], ["Ga", 0.3342, 0.17, 0.0014], ["Ga", 0.5027, 0.5082, 0.0012], ["Ga", 0.6675, 0.8347, 0.0002], ["Ga", 0.5019, 0.0052, 0.0006], ["Ga", 0.6697, 0.3364, 0.9997], ["Ga", 0.8309, 0.6643, 0.997], ["Ga", 0.8384, 0.1701, 0.0008], ["N", 0.1673, 0.6695, 0.0138], ["N", 0.3346, 0.003, 0.015], ["N", 0.1672, 0.1699, 0.0147], ["N", 0.3361, 0.5076, 0.0155], ["N", 0.5024, 0.8378, 0.014], ["N", 0.5027, 0.3383, 0.0139], ["N", 0.6728, 0.6724, 0.0149], ["N", 0.8338, 0.0016, 0.015], ["N", 0.671, 0.1704, 0.0143], ["N", 0.8345, 0.5022, 0.014], ["N", 0.9971, 0.8296, 0.0143], ["N", 0.003, 0.3375, 0.0148], ["Ga", 0.1669, 0.6669, 0.0581], ["Ga", 0.3332, 0.9999, 0.0588], ["Ga", 0.1668, 0.1674, 0.0588], ["Ga", 0.3338, 0.5015, 0.0589], ["Ga", 0.5002, 0.8335, 0.0583], ["Ga", 0.5008, 0.3344, 0.0583], ["Ga", 0.6686, 0.6679, 0.0585], ["Ga", 0.8329, 0.9999, 0.0588], ["Ga", 0.6674, 0.1673, 0.0585], ["Ga", 0.8336, 0.5009, 0.0581], ["Ga", 0.9988, 0.8314, 0.0583], ["Ga", 0.0005, 0.3342, 0.0587], ["N", 0.0, 0.5, 0.073], ["N", 0.1667, 0.8333, 0.073], ["N", 0.0, 0.0, 0.073], ["N", 0.1667, 0.3333, 0.073], ["N", 0.3333, 0.6667, 0.073], ["N", 0.3333, 0.1667, 0.073], ["N", 0.5, 0.5, 0.073], ["N", 0.6667, 0.8333, 0.073], ["N", 0.5, 0.0, 0.073], ["N", 0.6667, 0.3333, 0.073], ["N", 0.8333, 0.6667, 0.073], ["N", 0.8333, 0.1667, 0.073], ["Ga", 0.0, 0.5, 0.1172], ["Ga", 0.1667, 0.8333, 0.1172], ["Ga", 0.0, 0.0, 0.1172], ["Ga", 0.1667, 0.3333, 0.1172], ["Ga", 0.3333, 0.6667, 0.1172], ["Ga", 0.3333, 0.1667, 0.1172], ["Ga", 0.5, 0.5, 0.1172], ["Ga", 0.6667, 0.8333, 0.1172], ["Ga", 0.5, 0.0, 0.1172], ["Ga", 0.6667, 0.3333, 0.1172], ["Ga", 0.8333, 0.6667, 0.1172], ["Ga", 0.8333, 0.1667, 0.1172], ["N", 0.1667, 0.6667, 0.1316], ["N", 0.3333, 1.0, 0.1316], ["N", 0.1667, 0.1667, 0.1316], ["N", 0.3333, 0.5, 0.1316], ["N", 0.5, 0.8333, 0.1316], ["N", 0.5, 0.3333, 0.1316], ["N", 0.6667, 0.6667, 0.1316], ["N", 0.8333, 1.0, 0.1316], ["N", 0.6667, 0.1667, 0.1316], ["N", 0.8333, 0.5, 0.1316], ["N", 0.0, 0.8333, 0.1316], ["N", 1.0, 0.3333, 0.1316], ["Ga", 0.1667, 0.6667, 0.1758], ["Ga", 0.3333, 1.0, 0.1758], ["Ga", 0.1667, 0.1667, 0.1758], ["Ga", 0.3333, 0.5, 0.1758], ["Ga", 0.5, 0.8333, 0.1758], ["Ga", 0.5, 0.3333, 0.1758], ["Ga", 0.6667, 0.6667, 0.1758], ["Ga", 0.8333, 1.0, 0.1758], ["Ga", 0.6667, 0.1667, 0.1758], ["Ga", 0.8333, 0.5, 0.1758], ["Ga", 0.0, 0.8333, 0.1758], ["Ga", 1.0, 0.3333, 0.1758], ["N", 0.0, 0.5, 0.1903], ["N", 0.1667, 0.8333, 0.1903], ["N", 0.0, 0.0, 0.1903], ["N", 0.1667, 0.3333, 0.1903], ["N", 0.3333, 0.6667, 0.1903], ["N", 0.3333, 0.1667, 0.1903], ["N", 0.5, 0.5, 0.1903], ["N", 0.6667, 0.8333, 0.1903], ["N", 0.5, 0.0, 0.1903], ["N", 0.6667, 0.3333, 0.1903], ["N", 0.8333, 0.6667, 0.1903], ["N", 0.8333, 0.1667, 0.1903], ["Ga", 0.0, 0.5, 0.2344], ["Ga", 0.1667, 0.8333, 0.2344], ["Ga", 0.0, 0.0, 0.2344], ["Ga", 0.1667, 0.3333, 0.2344], ["Ga", 0.3333, 0.6667, 0.2344], ["Ga", 0.3333, 0.1667, 0.2344], ["Ga", 0.5, 0.5, 0.2344], ["Ga", 0.6667, 0.8333, 0.2344], ["Ga", 0.5, 0.0, 0.2344], ["Ga", 0.6667, 0.3333, 0.2344], ["Ga", 0.8333, 0.6667, 0.2344], ["Ga", 0.8333, 0.1667, 0.2344], ["N", 0.1667, 0.6667, 0.2489], ["N", 0.3333, 1.0, 0.2489], ["N", 0.1667, 0.1667, 0.2489], ["N", 0.3333, 0.5, 0.2489], ["N", 0.5, 0.8333, 0.2489], ["N", 0.5, 0.3333, 0.2489], ["N", 0.6667, 0.6667, 0.2489], ["N", 0.8333, 1.0, 0.2489], ["N", 0.6667, 0.1667, 0.2489], ["N", 0.8333, 0.5, 0.2489], ["N", 0.0, 0.8333, 0.2489], ["N", 1.0, 0.3333, 0.2489], ["H", 0.3333, 1.0, 0.2719], ["H", 0.1667, 0.1667, 0.2719], ["H", 0.3333, 0.5, 0.2719], ["H", 0.5, 0.8333, 0.2719], ["H", 0.6667, 0.6667, 0.2719], ["H", 0.6667, 0.1667, 0.2719], ["H", 0.8333, 0.5, 0.2719], ["H", 0.0, 0.8333, 0.2719], ["H", 1.0, 0.3333, 0.2719], ["Mg", 0.3791, 0.6074, 0.8121], ["Hf", 0.5083, 0.8977, 0.9253], ["O", 0.6134, 0.4296, 0.7825], ["O", 0.0921, 0.6116, 0.7935], ["N", 0.4965, 0.503, 0.6766], ["O", 0.4808, 0.4803, 0.9072], ["Mg", 0.6825, 0.6724, 0.8192], ["O", 0.8095, 0.379, 0.7923], ["O", 0.6404, 0.3318, 0.9001], ["O", 0.513, 0.724, 0.9105], ["O", 0.3117, 0.2156, 0.7774], ["N", 0.0452, 0.1575, 0.9123], ["Hf", 0.0138, 0.926, 0.8167], ["Hf", 0.8182, 0.4729, 0.9244], ["Mg", 0.4493, 0.6916, 0.8691], ["N", 0.9778, 0.0094, 0.7783], ["O", 0.3332, 0.152, 0.9031], ["O", 0.6714, 0.3311, 0.9578], ["Hf", 0.3147, 0.5169, 0.7031], ["Hf", 0.1699, 0.2717, 0.7597], ["O", 0.9879, 0.258, 0.786], ["Hf", 0.9035, 0.5738, 0.8132], ["O", 0.519, 0.6482, 0.7291], ["Mg", 0.7035, 0.1858, 0.8853], ["O", 0.6921, 0.9551, 0.7286], ["O", 0.0412, 0.7516, 0.8417], ["Hf", 0.1593, 0.0709, 0.9304], ["Hf", 0.9133, 0.2719, 0.8269], ["Hf", 0.616, 0.1077, 0.7064], ["N", 0.5309, 0.2203, 0.7312], ["Mg", 0.3251, 0.8206, 0.6969], ["O", 0.8815, 0.3355, 0.9062], ["Hf", 0.9669, 0.3346, 0.7037], ["O", 0.6513, 0.4986, 0.7268], ["O", 0.8235, 0.8428, 0.9056], ["O", 0.3051, 0.4491, 0.7829], ["O", 0.4717, 0.2784, 0.8447], ["O", 0.1786, 0.9255, 0.7902], ["O", 0.3164, 0.6913, 0.7329], ["Hf", 0.4829, 0.322, 0.6965], ["O", 0.9958, 0.5, 0.9572], ["N", 0.5026, 0.0535, 0.9008], ["O", 0.6784, 0.8512, 0.9577], ["O", 0.5614, 0.6754, 0.7856], ["Hf", 0.3671, 0.0759, 0.7575], ["O", 0.0092, 0.0058, 0.6717], ["O", 0.1078, 0.9147, 0.8999], ["O", 0.1551, 0.0751, 0.8429], ["O", 0.5074, 0.5579, 0.9622], ["O", 0.1887, 0.0231, 0.7317], ["Hf", 0.3123, 0.9744, 0.882], ["Hf", 0.562, 0.4463, 0.8695], ["O", 0.8761, 0.1733, 0.9596], ["Hf", 0.0292, 0.3221, 0.9316], ["O", 0.3303, 0.6655, 0.6744], ["O", 0.1821, 0.5077, 0.911], ["Hf", 0.9329, 0.7516, 0.8813], ["Hf", 0.1037, 0.5326, 0.8709], ["Mg", 0.2253, 0.7883, 0.815], ["O", 0.7142, 0.016, 0.9053], ["O", 0.8586, 0.8273, 0.7222], ["Mg", 0.081, 0.1794, 0.8655], ["Hf", 0.1184, 0.5908, 0.7506], ["O", 0.4515, 0.9556, 0.7356], ["Hf", 0.5008, 0.1909, 0.9317], ["O", 0.8246, 0.6457, 0.6739], ["Hf", 0.7237, 0.3774, 0.7501], ["N", 0.8135, 0.1502, 0.6782], ["Hf", 0.0126, 0.8644, 0.7518], ["Hf", 0.4929, 0.4899, 0.7625], ["O", 0.896, 0.0992, 0.8451], ["Hf", 0.8524, 0.9973, 0.6954], ["Mg", 0.9847, 0.6466, 0.694], ["O", 0.2738, 0.6472, 0.8466], ["O", 0.3307, 0.1641, 0.9596], ["Mg", 0.7625, 0.9303, 0.8669], ["O", 0.1614, 0.8251, 0.6752], ["O", 0.7468, 0.5891, 0.8977], ["O", 0.3341, 0.6971, 0.9572], ["O", 0.6946, 0.8258, 0.6733], ["O", 0.9906, 0.4879, 0.6744], ["O", 0.632, 0.2884, 0.6761], ["O", 0.1605, 0.8398, 0.9584], ["Hf", 0.646, 0.6551, 0.9289], ["O", 0.0903, 0.3553, 0.854], ["O", 0.3475, 0.3615, 0.728], ["Mg", 0.3282, 0.137, 0.8188], ["O", 0.5774, 0.8694, 0.8496], ["O", 0.5074, 0.0251, 0.959], ["O", 0.9333, 0.4554, 0.8448], ["O", 0.9983, 0.9864, 0.9608], ["O", 0.1907, 0.3719, 0.9602], ["O", 0.0883, 0.7433, 0.733], ["Mg", 0.3502, 0.5296, 0.9354], ["Hf", 0.6778, 0.6598, 0.6985], ["N", 0.1364, 0.4243, 0.7329], ["O", 0.1559, 0.3611, 0.6762], ["O", 0.9194, 0.486, 0.7298], ["O", 0.329, 0.1688, 0.6732], ["O", 0.3046, 0.8042, 0.9039], ["O", 0.7307, 0.529, 0.8379], ["O", 0.842, 0.8209, 0.8451], ["O", 0.488, 0.1191, 0.7951], ["O", 0.6651, 0.9824, 0.786], ["O", 0.7839, 0.2273, 0.7362], ["Hf", 0.847, 0.0796, 0.7635], ["O", 0.4842, 0.9788, 0.6748], ["Mg", 0.1688, 0.0014, 0.6885], ["Hf", 0.848, 0.0004, 0.9338], ["Hf", 0.1563, 0.6855, 0.9356], ["O", 0.3994, 0.8005, 0.7939], ["O", 0.6974, 0.1791, 0.8389], ["O", 0.7961, 0.6273, 0.9554], ["Mg", 0.623, 0.305, 0.8164], ["Hf", 0.5128, 0.813, 0.7549], ["O", 0.8946, 0.7268, 0.7883], ["Hf", 0.5435, 0.9838, 0.8204], ["N", 0.0049, 0.6248, 0.9014], ["O", 0.3555, 0.9557, 0.84], ["O", 0.9832, 0.1498, 0.7266], ["O", 0.5076, 0.5763, 0.8458]]}, "definitions": "The barrier for holes is the channel's valence edge less the insulator's, and that for electrons is the insulator's conduction edge less the channel's. By our own rule, the glass's valence edge passes over one filled level for every 20 anions, which in oxides usually puts it 0.2 to 0.7 eV under the highest, and with nitrogen can put it further. Its conduction edge passes over up to as many empty levels that are spread over fewer than ten atoms.", "run_times": ["r²SCAN and HSE06 on the channel's crystal (4 atoms): 11 s on 16 vCPUs (Intel Xeon).", "melt, quench and vibrations of the glass with PET-MAD, 6 runs (105 atoms): 1,005 to 2,029 s each on 4 vCPUs (AMD EPYC, Intel Xeon).", "r²SCAN relaxation of the glass in the DFT code, 6 runs (105 atoms): 197 to 789 s each on 16 vCPUs (Intel Xeon).", "levels of the glass in the DFT code, once with HSE06 and twice with dielectric-dependent PBE0, 6 runs (105 atoms): 624 to 1,485 s each on 16 vCPUs (Intel Xeon).", "melt and quench of the insulator on the channel with PET-MAD, 10 runs (289 atoms): 1,126 to 2,081 s each on 16 vCPUs (AMD EPYC).", "r²SCAN relaxation of the stack in the DFT code, 10 runs (379 atoms): 362 to 1,571 s each on 16 vCPUs (Intel Xeon)."]}